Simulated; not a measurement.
{"formula": "BaAu6Si2", "space_group": "P4/mmm", "property": "Mössbauer parameters", "of": {"nucleus": "197Au"}, "method": {"name": "r²SCAN", "program": "dft", "known_error": "Those of linear gold(I) were 11 to 38% too small, and those of square-planar gold(III) up to 1.9 mm/s off, most of all where the measured one is near zero."}, "notes": ["Spin–orbit coupling is left out, which can move the gradients at and beside Au. In our tests it moved some heavy elements' by next to nothing, and Bi's in Bi₂Se₃ by over half."], "caution": "Some of these results are doubtful; see the notes after them.", "structure": {"cell": {"a": 4.628, "c": 8.292}, "sites": [["Ba", "1a", 0, 0, 0], ["Au", "1b", 0, 0, 0.5], ["Au", "1d", 0.5, 0.5, 0.5], ["Au", "4i", 0, 0.5, 0.2889], ["Si", "2h", 0.5, 0.5, 0.1585]], "relaxed_in": "r²SCAN", "starting_structure": "a guess, made by putting other elements into a known structure and scaling its cell"}, "values": {"sites": {"Au1": {"isomer_shift_mm_per_s": null, "quadrupole_splitting_mm_per_s": 0.59, "Vzz_1e21_V_per_m2": 5.52, "asymmetry": 0, "Vzz_axis": "along c"}, "Au2": {"isomer_shift_mm_per_s": null, "quadrupole_splitting_mm_per_s": 0.21, "Vzz_1e21_V_per_m2": 1.98, "asymmetry": 0, "Vzz_axis": "along c (towards a neighbouring Si)"}, "Au3": {"isomer_shift_mm_per_s": null, "quadrupole_splitting_mm_per_s": 1.43, "Vzz_1e21_V_per_m2": 12.4, "asymmetry": 0.75, "Vzz_axis": "at right angles to c"}}}, "ground_state": {"method": "r²SCAN", "program": "dft", "energy_above_hull_meV_per_atom": 93, "magnetic_order": "none"}, "notes_on_the_results": {"notes": ["The parameters are for atoms at rest. Velocities are for the γ ray of 77.3 keV. The splitting has the sign of eQVzz, for the ground level's tabulated quadrupole moment Q of +547 mb (Stone, IAEA, INDC(NDS)-0833, 2021). A site's number counts its element's sites in the structure's order.", "At Au1 the isomer shift comes out as +0.02 mm/s.", "At Au2 the isomer shift comes out as +0.06 mm/s.", "At Au2, a coarser mesh of k-points changes the quadrupole splitting by 0.01 mm/s.", "At Au3 the isomer shift comes out as +2.30 mm/s.", "By Löwdin's projections in the DFT code, Au1's d orbitals hold 9.82 electrons, and dxy + dx²−y² − (dxz + dyz)/2 − dz² is 0.00, with z along the axis of Vzz; Au2's d orbitals hold 9.72 electrons, and dxy + dx²−y² − (dxz + dyz)/2 − dz² is +0.05, with z along the axis of Vzz; Au3's d orbitals hold 9.67 electrons, and dxy + dx²−y² − (dxz + dyz)/2 − dz² is −0.08, with z along the axis of Vzz. These counts move charge from anions to cations, so they compare only between sites with like neighbours, and to about 0.03 electron. A positive imbalance makes Vzz more positive, but uneven p orbitals, which aren't counted, often outweigh it.", "The isomer shift is against a source in Pt, from the density at the nucleus by a straight line that is fitted to the measured shifts of 12 sites. It misses those by nearly a fifth of their range, so the shift isn't given as a value."]}, "run_times": {"this_property": ["r²SCAN single point with electric field gradients (9 atoms, 2,250 k-points): 2.6 min on 4 vCPUs (Intel Xeon).", "r²SCAN single point with electric field gradients on a coarser k-mesh as a check (9 atoms, 1,000 k-points): 36 s on 4 vCPUs (Intel Xeon).", "r²SCAN single point (9 atoms, 486 k-points): 47 s on 4 vCPUs (Intel Xeon).", "Together these used 16 vCPU-minutes."]}}